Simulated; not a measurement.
{"material": "amorphous Al₀.₈Er₀.₂O₁.₅ on 4H-SiC", "family": "amorphous insulators on GaN and silicon carbide", "design": {"channel": "4H-SiC", "host": "Al", "guest": "Er", "share": 0.2, "nitrogen": 0}, "what": "one cell of amorphous Al₀.₈Er₀.₂O₁.₅", "formula": "Al37Er9O69", "method": "Quenched from the melt with the learned potential PET-MAD, which also gave the vibrations, and relaxed with its cell in r²SCAN (our DFT code). The gap with vibrations is from one snapshot, so its difference from the gap at rest is noisy. A gap is at Γ. It passes over one filled level for every 20 anions, and up to as many empty ones that are spread over fewer than ten atoms. Our DFT code is version 0.2.0, and VASP is version 6.6.1, in our patched build r10. PET-MAD gives forces in two ways, as the gradient of its energy and by a quicker direct prediction, which needn't agree with it. This cell was quenched with the gradient, and the glasses in the method's own check against measurements with the direct forces. The optical permittivity is from r²SCAN in VASP.", "check_against_measurements": {"summary": "Barriers for holes were compared with 18 photoemission values from three groups, mostly of simple oxides on GaN. A change of insulator within one group's values was 0.63 eV off, against 1.03 eV for predicting no change, but among the metal oxides alone it was hardly better than predicting no change. Barriers for electrons failed the same check (1.6 eV off, no better than no change), and oxynitrides, the interface's own dipole and the other properties are unchecked.", "properties": {"barrier for holes": {"bar": "missed, with an error in a change of 0.63 eV, where 0.5 was allowed and predicting no change gives 1.03", "least_change_taken_as_resolved": "0.65 eV"}}, "failed": {"barrier for electrons": "an error in a change of 1.63 eV, against a bar of 0.50 and 1.60 for predicting no change"}}, "known_limit": "Against 12 measured cases on GaN and SiC, ten of this method's conduction edges were within about 0.8 eV, as often high as low. MgO's was about 3 eV too low, and that of an oxide of Al and Ti 1.5 eV too high. So a change in the barrier for electrons between insulators was no better than predicting none. Where our DFT code holds a lanthanide's 4f shell in the core, it uses pslibrary's PAW files with an added f projector. That projector was set by agreement with VASP, so a repeat in VASP isn't wholly independent.", "caveats": ["The learned potential treated Er as Y. DFT has Er with its 4f shell in the core, so the edges leave out any 4f levels.", "By our own rule, a cell is partly crystallised if its cations' strongest Bragg peak is over half a perfect crystal's. Glassy ones have 0.15 to 0.4 of it, and some lie between.", "The hybrid's gaps of these glasses can miss those of real films by about 2 eV either way. Silica's is 9.9 eV against a measured 8.9 (Afanas'ev and Stesmans, 2000), and MgO's barriers on GaN are 2.3 eV for holes and 0.1 for electrons, against a measured 1.2 and 2.8 (Supardan and colleagues, 2019)."], "quench_ps": 13.8, "partly_crystallised": false, "density_g_cm3": 4.327, "optical_permittivity_zz": 2.897, "gap_ev": {"r2scan": 4.325, "hse06": 5.384, "dielectric_dependent_pbe0": 7.042, "dielectric_dependent_pbe0_with_vibrations": 6.63}, "cations": {"Al": {"anions_around": 4.432, "median_bond_angstrom": 1.797}, "Er": {"anions_around": 6.889, "median_bond_angstrom": 2.291}}, "largest_force_left_ev_angstrom": 0.157, "structure_from_learned_potential": {"lattice_angstrom": [[11.227, 0.0, 0.0], [0.0, 11.227, 0.0], [0.0, 0.0, 11.227]], "sites_fractional": [["O", 0.4485, 0.9508, 0.9866], ["O", 0.9725, 0.4329, 0.1703], ["O", 0.8964, 0.5415, 0.3714], ["O", 0.4111, 0.7663, 0.1152], ["Al", 0.2107, 0.1519, 0.8923], ["Al", 0.9091, 0.4595, 0.0184], ["Al", 0.5313, 0.5812, 0.858], ["Al", 0.8755, 0.6021, 0.5155], ["O", 0.2485, 0.0794, 0.4256], ["Er", 0.7563, 0.4886, 0.2342], ["O", 0.9778, 0.9733, 0.8611], ["Al", 0.7513, 0.7427, 0.1169], ["Er", 0.5198, 0.6282, 0.5369], ["O", 0.0093, 0.6859, 0.5519], ["Al", 0.9593, 0.1578, 0.8984], ["Al", 0.4879, 0.6719, 0.2171], ["Al", 0.1178, 0.9028, 0.8286], ["O", 0.9037, 0.7457, 0.7712], ["O", 0.0014, 0.5397, 0.9136], ["Al", 0.8743, 0.2423, 0.376], ["O", 0.4206, 0.5322, 0.2084], ["Al", 0.8973, 0.9471, 0.2896], ["O", 0.3785, 0.1149, 0.1744], ["Al", 0.1181, 0.0312, 0.1351], ["O", 0.1413, 0.1477, 0.2438], ["O", 0.7622, 0.4135, 0.0484], ["Al", 0.8546, 0.317, 0.6541], ["Er", 0.3798, 0.4267, 0.029], ["O", 0.9787, 0.9657, 0.1453], ["O", 0.5531, 0.444, 0.9205], ["O", 0.6055, 0.4518, 0.5217], ["O", 0.0043, 0.3536, 0.6555], ["O", 0.0913, 0.1608, 0.7839], ["Al", 0.978, 0.8097, 0.6425], ["O", 0.0896, 0.924, 0.6727], ["O", 0.5838, 0.7159, 0.9232], ["O", 0.3754, 0.5859, 0.8879], ["O", 0.2202, 0.316, 0.5751], ["O", 0.9698, 0.3171, 0.9472], ["Al", 0.3869, 0.9458, 0.135], ["Al", 0.6811, 0.4664, 0.6577], ["Al", 0.6998, 0.1538, 0.764], ["O", 0.4126, 0.9776, 0.687], ["Er", 0.2092, 0.6282, 0.5256], ["O", 0.2288, 0.9261, 0.1763], ["O", 0.8243, 0.2417, 0.5222], ["O", 0.8303, 0.4893, 0.6196], ["O", 0.6299, 0.062, 0.1269], ["Al", 0.3738, 0.976, 0.8428], ["O", 0.7605, 0.7054, 0.5027], ["Al", 0.5313, 0.1707, 0.1789], ["Al", 0.4145, 0.8519, 0.391], ["Er", 0.103, 0.3002, 0.1044], ["O", 0.0156, 0.3236, 0.3912], ["O", 0.5079, 0.9525, 0.4696], ["O", 0.2239, 0.9836, 0.9013], ["O", 0.2681, 0.8001, 0.4017], ["O", 0.6786, 0.0024, 0.8369], ["Al", 0.0237, 0.47, 0.3178], ["Al", 0.0066, 0.6904, 0.8784], ["O", 0.1435, 0.747, 0.8243], ["Al", 0.695, 0.0642, 0.9857], ["O", 0.3298, 0.3099, 0.3438], ["Al", 0.9106, 0.9342, 0.0028], ["O", 0.9268, 0.1009, 0.3365], ["O", 0.3667, 0.8086, 0.8381], ["O", 0.4919, 0.7175, 0.3688], ["O", 0.1979, 0.5552, 0.713], ["Al", 0.549, 0.9779, 0.6192], ["O", 0.8541, 0.8023, 0.2256], ["O", 0.0487, 0.9194, 0.3601], ["O", 0.7543, 0.3158, 0.3125], ["Al", 0.7548, 0.8601, 0.5181], ["Al", 0.5957, 0.9969, 0.3368], ["O", 0.2278, 0.313, 0.9392], ["O", 0.64, 0.6568, 0.1808], ["Al", 0.3495, 0.3547, 0.4961], ["O", 0.2364, 0.4155, 0.159], ["O", 0.3634, 0.6912, 0.6307], ["O", 0.4763, 0.9231, 0.2616], ["O", 0.6333, 0.1084, 0.6271], ["Al", 0.9723, 0.7236, 0.1471], ["Al", 0.2917, 0.6761, 0.7777], ["Er", 0.7173, 0.8143, 0.8103], ["Al", 0.1617, 0.8289, 0.2917], ["Al", 0.0838, 0.071, 0.3956], ["Al", 0.6398, 0.3379, 0.9908], ["O", 0.8689, 0.162, 0.7482], ["O", 0.5647, 0.1504, 0.3328], ["O", 0.7058, 0.3213, 0.7134], ["Er", 0.6257, 0.2566, 0.4872], ["Al", 0.3025, 0.4669, 0.2953], ["O", 0.8593, 0.6192, 0.0957], ["O", 0.608, 0.5871, 0.7226], ["Al", 0.4498, 0.7881, 0.9664], ["O", 0.7664, 0.858, 0.0079], ["O", 0.8782, 0.9253, 0.5983], ["O", 0.7413, 0.943, 0.3786], ["O", 0.6608, 0.2056, 0.9134], ["O", 0.4401, 0.2474, 0.5577], ["Al", 0.9853, 0.0571, 0.6772], ["Er", 0.3017, 0.1281, 0.6228], ["O", 0.851, 0.0876, 0.9962], ["O", 0.1637, 0.5135, 0.3658], ["O", 0.9945, 0.7873, 0.003], ["Al", 0.2937, 0.163, 0.3003], ["O", 0.6417, 0.8532, 0.6318], ["O", 0.1001, 0.1269, 0.0127], ["Al", 0.074, 0.2885, 0.5356], ["Er", 0.1137, 0.4091, 0.8021], ["O", 0.0537, 0.1298, 0.545], ["O", 0.3475, 0.1402, 0.8185], ["O", 0.5323, 0.3064, 0.1044], ["O", 0.0962, 0.7055, 0.2297], ["O", 0.3664, 0.5058, 0.4593]]}, "structure_after_r2scan": {"lattice_angstrom": [[10.865, -0.533, 0.173], [-0.533, 11.419, -0.148], [0.173, -0.148, 11.189]], "sites_fractional": [["O", 0.4459, 0.9189, 0.0085], ["O", 0.0015, 0.479, 0.1295], ["O", 0.8964, 0.5604, 0.3402], ["O", 0.4017, 0.6844, 0.1027], ["Al", 0.2405, 0.1993, 0.9121], ["Al", 0.9403, 0.4499, 0.9827], ["Al", 0.5258, 0.5783, 0.8617], ["Al", 0.8608, 0.6154, 0.4848], ["O", 0.2315, 0.0858, 0.4302], ["Er", 0.7784, 0.4776, 0.1922], ["O", 0.967, 0.979, 0.8677], ["Al", 0.7505, 0.7378, 0.1191], ["Er", 0.5075, 0.6203, 0.5366], ["O", 0.0008, 0.693, 0.5347], ["Al", 0.9842, 0.1612, 0.8947], ["Al", 0.4889, 0.6445, 0.2234], ["Al", 0.1009, 0.8884, 0.8505], ["O", 0.8847, 0.7341, 0.7654], ["O", 0.0105, 0.5271, 0.8649], ["Al", 0.882, 0.2323, 0.3543], ["O", 0.4214, 0.5026, 0.2311], ["Al", 0.8808, 0.9315, 0.3204], ["O", 0.4093, 0.1331, 0.2087], ["Al", 0.1561, 0.022, 0.0955], ["O", 0.1477, 0.1284, 0.23], ["O", 0.7813, 0.4363, 0.0006], ["Al", 0.8475, 0.3555, 0.6061], ["Er", 0.3485, 0.4768, 0.0451], ["O", 0.0102, 0.9365, 0.1141], ["O", 0.5328, 0.4529, 0.9482], ["O", 0.5461, 0.4151, 0.5403], ["O", 0.9982, 0.3608, 0.6352], ["O", 0.1312, 0.1746, 0.7887], ["Al", 0.993, 0.8015, 0.6498], ["O", 0.0904, 0.9411, 0.6867], ["O", 0.5789, 0.7205, 0.9152], ["O", 0.3668, 0.5996, 0.8758], ["O", 0.2218, 0.3106, 0.5994], ["O", 0.9927, 0.3132, 0.9435], ["Al", 0.4279, 0.9841, 0.1499], ["Al", 0.6559, 0.4551, 0.6508], ["Al", 0.7128, 0.1526, 0.7709], ["O", 0.386, 0.9951, 0.7212], ["Er", 0.2005, 0.6293, 0.5179], ["O", 0.2553, 0.9359, 0.1843], ["O", 0.8046, 0.2669, 0.4845], ["O", 0.8029, 0.4974, 0.5811], ["O", 0.6059, 0.0698, 0.1194], ["Al", 0.3615, 0.975, 0.8841], ["O", 0.7319, 0.6973, 0.5003], ["Al", 0.568, 0.1915, 0.2063], ["Al", 0.4102, 0.8369, 0.3954], ["Er", 0.0527, 0.2851, 0.1476], ["O", 0.0462, 0.2646, 0.3854], ["O", 0.4913, 0.9486, 0.4876], ["O", 0.2046, 0.9641, 0.9451], ["O", 0.253, 0.8003, 0.4031], ["O", 0.6824, 0.0115, 0.8546], ["Al", 0.0412, 0.5714, 0.2573], ["Al", 0.9984, 0.6723, 0.8457], ["O", 0.1208, 0.7479, 0.754], ["Al", 0.6931, 0.0934, 0.9905], ["O", 0.3342, 0.3076, 0.368], ["Al", 0.8979, 0.965, 0.0124], ["O", 0.9076, 0.0848, 0.3238], ["O", 0.3405, 0.8091, 0.8496], ["O", 0.4819, 0.7078, 0.371], ["O", 0.2067, 0.5546, 0.6939], ["Al", 0.5208, 0.9647, 0.6443], ["O", 0.8461, 0.8139, 0.2259], ["O", 0.038, 0.9236, 0.3636], ["O", 0.8587, 0.3089, 0.23], ["Al", 0.7362, 0.8454, 0.5424], ["Al", 0.5991, 0.9909, 0.3656], ["O", 0.2612, 0.3533, 0.9153], ["O", 0.6436, 0.6349, 0.1822], ["Al", 0.3685, 0.3512, 0.5209], ["O", 0.2243, 0.3805, 0.1736], ["O", 0.3664, 0.7151, 0.6131], ["O", 0.4906, 0.9131, 0.2702], ["O", 0.631, 0.0915, 0.6455], ["Al", 0.9823, 0.7702, 0.1123], ["Al", 0.2885, 0.6849, 0.7588], ["Er", 0.7226, 0.8303, 0.8233], ["Al", 0.1613, 0.8494, 0.2935], ["Al", 0.0705, 0.0849, 0.3829], ["Al", 0.6384, 0.3545, 0.9897], ["O", 0.8795, 0.1473, 0.7569], ["O", 0.6141, 0.1441, 0.3485], ["O", 0.7092, 0.319, 0.6957], ["Er", 0.6016, 0.2257, 0.5258], ["Al", 0.2899, 0.445, 0.3128], ["O", 0.8691, 0.6475, 0.0807], ["O", 0.5901, 0.5695, 0.7192], ["Al", 0.4273, 0.7628, 0.9691], ["O", 0.7741, 0.8549, 0.0142], ["O", 0.8716, 0.9056, 0.6173], ["O", 0.7335, 0.9282, 0.409], ["O", 0.6657, 0.2227, 0.9118], ["O", 0.4154, 0.2134, 0.5725], ["Al", 0.9651, 0.0377, 0.6786], ["Er", 0.2537, 0.1026, 0.6273], ["O", 0.856, 0.1089, 0.016], ["O", 0.1589, 0.5322, 0.3467], ["O", 0.0378, 0.7747, 0.9598], ["Al", 0.2892, 0.1689, 0.3064], ["O", 0.6174, 0.8478, 0.6535], ["O", 0.112, 0.15, 0.0142], ["Al", 0.0784, 0.273, 0.5378], ["Er", 0.138, 0.3984, 0.7772], ["O", 0.0353, 0.118, 0.5537], ["O", 0.3723, 0.1303, 0.9204], ["O", 0.6117, 0.3275, 0.1457], ["O", 0.0843, 0.7229, 0.2179], ["O", 0.3452, 0.5014, 0.476]]}, "run_times": ["r²SCAN and HSE06 on the channel's crystal in our DFT code (8 atoms): 8 s on 16 vCPUs (Intel Xeon).", "melt and quench of the insulator on the channel with PET-MAD, 10 runs (290 atoms): 1,156 to 3,574 s each on 16 vCPUs (AMD EPYC, Intel Xeon).", "r²SCAN relaxation of the stack in our DFT code, 10 runs (386 atoms): 184 to 381 s each on 16 vCPUs (AMD EPYC, Intel Xeon).", "melt, quench and vibrations of the glass with PET-MAD, on its energy's gradient, 6 runs (115 atoms): 2,101 to 4,535 s each on 4 vCPUs (AMD EPYC, Intel Xeon).", "r²SCAN relaxation of the glass in our DFT code, 6 runs (115 atoms): 203 to 601 s each on 16 vCPUs (AMD EPYC, Intel Xeon).", "levels of the glass in our DFT code, once with HSE06 and twice with dielectric-dependent PBE0, 6 runs (115 atoms): 159 to 315 s each on 16 vCPUs (AMD EPYC, Intel Xeon)."]}